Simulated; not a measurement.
{"formula": "Sr4Nb3MoO12", "space_group": "Im-3m", "property": "electric field gradients and quadrupole couplings", "method": {"name": "r²SCAN+U (U = 2.7 eV on Mo)", "program": "dft", "known_error": "In our tests on 74 crystals, none a known magnet or with a U, 83 quadrupole couplings lay typically 10% from the measured ones, but small ones can be far off, and in four salts with nearly degenerate d orbitals Fe's Mössbauer splittings were mostly 1.6 to 3 times too large."}, "notes": ["The gradients are for atoms at rest. Vzz is the tensor's principal value of largest size. A coupling is the size of eQVzz/h, for the isotope's tabulated quadrupole moment Q (Stone, IAEA, INDC(NDS)-0833, 2021). A site's number counts its element's sites in the structure's order.", "The gradients are those of the magnetic state, whose order, uneven filling of the orbitals or slight distortion can give a site a gradient or an asymmetry that the structure's symmetry forbids. Where it makes a site's atoms differ, the largest is given. An NQR line leaves out the hyperfine field of that order, which would split it.", "The remaining notes are on the crystal's structure and ground state.", "r²SCAN+U can choose the wrong magnetic order, or give one to a crystal that really has none."], "caution": "Some of these results are doubtful; see the notes after them.", "structure": {"cell": {"a": 8.084}, "sites": [["Sr", "8c", 0.25, 0.25, 0.25], ["Nb", "6b", 0, 0.5, 0.5], ["Mo", "2a", 0, 0, 0], ["O", "12d", 0.25, 0, 0.5], ["O", "12e", 0.2557, 0, 0]], "relaxed_in": "r²SCAN+U (U = 2.7 eV on Mo)", "starting_structure": "a calculated one from the Alexandria database"}, "values": {"sites": {"Sr": {"Vzz_1e21_V_per_m2": -0.42, "asymmetry": 0.0, "isotope": "87Sr", "quadrupole_coupling_size_MHz": 3.09, "highest_NQR_line_MHz": 0.515}, "Nb": {"Vzz_1e21_V_per_m2": -4.1, "asymmetry": 0.0, "Vzz_axis": "along ⟨100⟩ (towards a neighbouring O)", "isotope": "93Nb", "quadrupole_coupling_size_MHz": 31.7, "highest_NQR_line_MHz": 5.28}, "Mo": {"Vzz_1e21_V_per_m2": 0.0}, "O1": {"Vzz_1e21_V_per_m2": 0.28, "asymmetry": 0.0, "isotope": "17O", "quadrupole_coupling_size_MHz": 0.175, "highest_NQR_line_MHz": 0.052}, "O2": {"Vzz_1e21_V_per_m2": 0.82, "asymmetry": 0.0, "isotope": "17O", "quadrupole_coupling_size_MHz": 0.506, "highest_NQR_line_MHz": 0.152}}}, "ground_state": {"method": "r²SCAN+U", "program": "dft", "energy_above_hull_meV_per_atom": 63, "magnetic_order": "ferromagnetic"}, "notes_on_the_results": {"notes": ["Among the atoms of Nb, Vzz lies along 3 different directions.", "By Löwdin's projections, Nb's d orbitals hold 3.31 electrons, and dxy + dx²−y² − (dxz + dyz)/2 − dz² is +0.04, with z along the axis of Vzz. These counts move charge from anions to cations, so they compare only between sites with like neighbours, and to about 0.03 electron. A positive imbalance makes Vzz more positive, but uneven p orbitals, which aren't counted, often outweigh it.", "At Sr, O1 and O2, a coarser mesh of k-points may change the gradient by up to a quarter, or by 0.04 × 10²¹ V/m² where it is small.", "The remaining notes are on the crystal's structure and ground state.", "The lowest calculated mixture of competing phases rests on the fitted energy of Mo, with which that metal's compounds are usually off by 0.1 eV for each of its atoms, and seldom by over 0.3. Alloys and other metal-rich compounds of Mo are left out in r²SCAN+U, and one of them might lower the mixture.", "The electrons with a U may settle in several states, and this is the lowest that a search found in this cell.", "The ground state's Fermi level lies about 1.0 eV above a gap of about 0.7 eV, with 2 electrons between them for every 20 atoms.", "The crystal comes out as a metal with its U, which suits insulators: a U favours moments, and an order of charges or orbitals that would open a gap can be missed."]}, "run_times": {"this_property": ["r²SCAN+U single point with electric field gradients, 2 runs (20 atoms, spin-polarised): 16 s (7×7×7 k-mesh) and 23 s (9×9×9 k-mesh) on 16 vCPUs (AMD EPYC).", "r²SCAN+U single point (20 atoms, 7×7×7 k-mesh, spin-polarised): 21 s on 16 vCPUs (AMD EPYC).", "Together these used 16 vCPU-minutes."]}}